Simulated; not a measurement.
{"formula": "Ca4Ir8P7", "space_group": "P2_1/m", "property": "plasma frequency and Fermi velocity", "method": {"name": "r²SCAN", "program": "The DFT code and BoltzTraP2 26.3.1", "known_error": "In our tests on 28 metals, its plasma frequencies missed the measured ones by 13% in the median and were mostly too high, most of all in the magnets Fe and FeSn, at 1.7 and 2.6 times the measured."}, "notes": ["BoltzTraP2 interpolated the bands from 1802 irreducible k-points. The sums over the Fermi surface are at 300 K, without spin–orbit coupling. The plasma frequency is Drude's, unscreened. All electrons are taken to have one mean free path λ, which isn't calculated. Correlations that make electrons heavier are left out."], "structure": {"cell": {"a": 12.552, "b": 3.948, "c": 13.075, "beta": 98.96}, "sites": [["Ca", "2e", 0.0146, 0.25, 0.2086], ["Ca", "2e", 0.6032, 0.25, 0.7083], ["Ca", "2e", 0.7141, 0.25, 0.0653], ["Ca", "2e", 0.7835, 0.25, 0.394], ["Ir", "2e", 0.0539, 0.25, 0.4516], ["Ir", "2e", 0.1628, 0.25, 0.7731], ["Ir", "2e", 0.2291, 0.25, 0.1045], ["Ir", "2e", 0.417, 0.25, 0.501], ["Ir", "2e", 0.4859, 0.25, 0.9249], ["Ir", "2e", 0.562, 0.25, 0.2264], ["Ir", "2e", 0.8389, 0.25, 0.6418], ["Ir", "2e", 0.9231, 0.25, 0.9726], ["P", "2e", 0.0284, 0.25, 0.6282], ["P", "2e", 0.1105, 0.25, 0.938], ["P", "2e", 0.2416, 0.25, 0.4206], ["P", "2e", 0.3444, 0.25, 0.7813], ["P", "2e", 0.4091, 0.25, 0.088], ["P", "2e", 0.5562, 0.25, 0.4007], ["P", "2e", 0.8098, 0.25, 0.8118]], "relaxed_in": "r²SCAN", "starting_structure": "a measured one from the Crystallography Open Database"}, "values": {"plasma_frequency_eV": 2.29, "rms_fermi_velocity_1e5_m_per_s": 2.81, "resistivity_times_mean_free_path_1e-16_ohm_m2": 29.1, "lowest_plasma_frequency_eV": 1.33, "highest_plasma_frequency_eV": 3.13, "resistivity_times_mean_free_path_along_best_axis_1e-16_ohm_m2": 17.3, "resistivity_times_mean_free_path_along_worst_axis_1e-16_ohm_m2": 70.7}, "ground_state": {"method": "r²SCAN", "program": "dft", "energy_above_hull_meV_per_atom": 0, "magnetic_order": "none"}, "notes_on_the_results": {"notes": ["The plasma frequency is 3.13 eV along b, 2.03 at 2° from c and 1.33 at 2° from the normal to the bc plane, with a root mean square of 2.29. On their own k-mesh, these sums have 0.43 states per eV and atom at the Fermi level.", "The resistivity times λ is 17.3 × 10⁻¹⁶ Ω m² along b, 32.1 at 4° from the normal to the ab plane and 70.7 at 4° from a, with a harmonic mean of 29.1."]}, "run_times": {"this_property": ["r²SCAN single point with band energies, 13 runs (38 atoms, 72 k-points): from 47 s (bands at 39 k-points) to 4.2 min (bands at 320 k-points) on 16 vCPUs (AMD EPYC), summing to 41 min.", "BoltzTraP2, band interpolation and Boltzmann transport, 5 runs (38 atoms, 15 bands): from 3 s (39 irreducible k-points) to 22 s (1,802 irreducible k-points) on 4 vCPUs (AMD EPYC), summing to 39 s.", "Together these used 11 vCPU-hours."]}}